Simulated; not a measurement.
{"material": "amorphous Hf₀.₉Zn₀.₁O₁.₁₆N₀.₅ on 4H-SiC", "family": "amorphous insulators on GaN and silicon carbide", "design": {"channel": "4H-SiC", "host": "Hf", "guest": "Zn", "share": 0.1, "nitrogen": 0.3}, "what": "one periodic stack of amorphous Hf₀.₉Zn₀.₁O₁.₁₆N₀.₅ and 4H-SiC(0001), with two interfaces", "formula": "Hf34Zn4C120H24N22O51Si120", "method": "Quenched from the melt with the learned potential PET-MAD, and partly relaxed in r²SCAN with the channel's inner planes held. The barriers use this stack's line-up, HSE06 edges for the channel, and dielectric-dependent PBE0 edges for the vibrating glass. The channel is two mirrored halves, whose backs are capped with hydrogen and face each other across a gap.", "check_against_measurements": {"summary": "Barriers for holes were compared with 18 photoemission values from three groups, mostly of simple oxides on GaN. A change of insulator within one group's values was 0.63 eV off, against 1.03 eV for predicting no change, but among the metal oxides alone it was hardly better than predicting no change. Barriers for electrons failed the same check (1.6 eV off, no better than no change), and oxynitrides, the interface's own dipole and the other properties are unchecked.", "properties": {"barrier for holes": {"bar": "missed, with an error in a change of 0.63 eV, where 0.5 was allowed and predicting no change gives 1.03", "least_change_taken_as_resolved": "0.65 eV"}}, "failed": {"barrier for electrons": "an error in a change of 1.63 eV, against a bar of 0.50 and 1.60 for predicting no change"}}, "known_limit": "Against 12 measured cases on GaN and SiC, ten of this method's conduction edges were within about 0.8 eV, as often high as low. MgO's was about 3 eV too low, and that of an oxide of Al and Ti 1.5 eV too high. So a change in the barrier for electrons between insulators was no better than predicting none.", "caveats": ["By our own rule, a cell is partly crystallised if its cations' strongest Bragg peak is over half a perfect crystal's. Glassy ones have 0.15 to 0.4 of it, and some lie between.", "The hybrid's gaps of these glasses can miss those of real films by about 2 eV either way. Silica's is 9.9 eV against a measured 8.9 (Afanas'ev and Stesmans, 2000), and MgO's barriers on GaN are 2.3 eV for holes and 0.1 for electrons, against a measured 1.2 and 2.8 (Supardan and colleagues, 2019)."], "against_photoemission": "This very pair wasn't compared. In the check's HfO₂ on 4H-SiC, the insulator's conduction edge over the channel's valence edge is 0.23 eV above one group's measured value, and the barrier for holes is 0.57 eV above one group's measured value. Nitrogen moves the valence edge, and this design may miss by another amount.", "quench_ps": 13.8, "partly_crystallised": false, "strongest_bragg_peak_of_the_cations": 0.442, "barriers_ev": {"electrons": 0.4, "holes": 0.775}, "r2scan_gap_at_one_k_point_ev": 1.412, "largest_force_left_ev_angstrom": 0.066, "structure_from_learned_potential": {"lattice_angstrom": [[9.228, 5.328, 0.0], [-9.228, 5.328, 0.0], [0.0, 0.0, 43.905]], "sites_fractional": [["Si", 0.0033, 0.5007, 0.6255], ["Si", 0.1637, 0.8355, 0.6253], ["Si", 0.0028, 0.0056, 0.6231], ["Si", 0.1696, 0.3365, 0.6251], ["Si", 0.3343, 0.6691, 0.625], ["Si", 0.3353, 0.169, 0.6247], ["Si", 0.4985, 0.499, 0.6243], ["Si", 0.6709, 0.8338, 0.6239], ["Si", 0.502, 0.0007, 0.6251], ["Si", 0.6688, 0.3328, 0.6243], ["Si", 0.8364, 0.6684, 0.6215], ["Si", 0.8329, 0.1647, 0.6257], ["C", 0.1677, 0.6697, 0.6107], ["C", 0.3346, 0.0011, 0.6113], ["C", 0.171, 0.1713, 0.6103], ["C", 0.3343, 0.5022, 0.6103], ["C", 0.5025, 0.8346, 0.611], ["C", 0.5014, 0.3339, 0.6101], ["C", 0.666, 0.6652, 0.6099], ["C", 0.8343, 0.001, 0.6095], ["C", 0.6671, 0.166, 0.6101], ["C", 0.8358, 0.5, 0.61], ["C", 0.001, 0.8368, 0.609], ["C", 0.0012, 0.3323, 0.6109], ["Si", 0.1667, 0.6671, 0.5674], ["Si", 0.3337, 0.0002, 0.5674], ["Si", 0.1676, 0.1679, 0.5669], ["Si", 0.3331, 0.5003, 0.567], ["Si", 0.5003, 0.8338, 0.5672], ["Si", 0.5, 0.3332, 0.5669], ["Si", 0.6661, 0.6663, 0.5666], ["Si", 0.8333, 0.0004, 0.5668], ["Si", 0.6666, 0.1663, 0.5671], ["Si", 0.834, 0.4996, 0.5668], ["Si", 0.0004, 0.8339, 0.5664], ["Si", 0.0002, 0.333, 0.5675], ["C", 0.1667, 0.5, 0.5526], ["C", 0.3333, 0.8333, 0.5526], ["C", 0.1667, 1.0, 0.5526], ["C", 0.3333, 0.3333, 0.5526], ["C", 0.5, 0.6667, 0.5526], ["C", 0.5, 0.1667, 0.5526], ["C", 0.6667, 0.5, 0.5526], ["C", 0.8333, 0.8333, 0.5526], ["C", 0.6667, 1.0, 0.5526], ["C", 0.8333, 0.3333, 0.5526], ["C", 0.0, 0.6667, 0.5526], ["C", 0.0, 0.1667, 0.5526], ["Si", 0.1667, 0.5, 0.5095], ["Si", 0.3333, 0.8333, 0.5095], ["Si", 0.1667, 1.0, 0.5095], ["Si", 0.3333, 0.3333, 0.5095], ["Si", 0.5, 0.6667, 0.5095], ["Si", 0.5, 0.1667, 0.5095], ["Si", 0.6667, 0.5, 0.5095], ["Si", 0.8333, 0.8333, 0.5095], ["Si", 0.6667, 1.0, 0.5095], ["Si", 0.8333, 0.3333, 0.5095], ["Si", 0.0, 0.6667, 0.5095], ["Si", 0.0, 0.1667, 0.5095], ["C", 0.1667, 0.6667, 0.4951], ["C", 0.3333, 0.0, 0.4951], ["C", 0.1667, 0.1667, 0.4951], ["C", 0.3333, 0.5, 0.4951], ["C", 0.5, 0.8333, 0.4951], ["C", 0.5, 0.3333, 0.4951], ["C", 0.6667, 0.6667, 0.4951], ["C", 0.8333, 0.0, 0.4951], ["C", 0.6667, 0.1667, 0.4951], ["C", 0.8333, 0.5, 0.4951], ["C", 0.0, 0.8333, 0.4951], ["C", 0.0, 0.3333, 0.4951], ["Si", 0.1667, 0.6667, 0.4521], ["Si", 0.3333, 0.0, 0.4521], ["Si", 0.1667, 0.1667, 0.4521], ["Si", 0.3333, 0.5, 0.4521], ["Si", 0.5, 0.8333, 0.4521], ["Si", 0.5, 0.3333, 0.4521], ["Si", 0.6667, 0.6667, 0.4521], ["Si", 0.8333, 0.0, 0.4521], ["Si", 0.6667, 0.1667, 0.4521], ["Si", 0.8333, 0.5, 0.4521], ["Si", 0.0, 0.8333, 0.4521], ["Si", 0.0, 0.3333, 0.4521], ["C", 1.0, 0.5, 0.4379], ["C", 0.1667, 0.8333, 0.4379], ["C", 0.0, 0.0, 0.4379], ["C", 0.1667, 0.3333, 0.4379], ["C", 0.3333, 0.6667, 0.4379], ["C", 0.3333, 0.1667, 0.4379], ["C", 0.5, 0.5, 0.4379], ["C", 0.6667, 0.8333, 0.4379], ["C", 0.5, 1.0, 0.4379], ["C", 0.6667, 0.3333, 0.4379], ["C", 0.8333, 0.6667, 0.4379], ["C", 0.8333, 0.1667, 0.4379], ["Si", 1.0, 0.5, 0.3948], ["Si", 0.1667, 0.8333, 0.3948], ["Si", 0.0, 0.0, 0.3948], ["Si", 0.1667, 0.3333, 0.3948], ["Si", 0.3333, 0.6667, 0.3948], ["Si", 0.3333, 0.1667, 0.3948], ["Si", 0.5, 0.5, 0.3948], ["Si", 0.6667, 0.8333, 0.3948], ["Si", 0.5, 1.0, 0.3948], ["Si", 0.6667, 0.3333, 0.3948], ["Si", 0.8333, 0.6667, 0.3948], ["Si", 0.8333, 0.1667, 0.3948], ["C", 0.1667, 0.6667, 0.3804], ["C", 0.3333, 0.0, 0.3804], ["C", 0.1667, 0.1667, 0.3804], ["C", 0.3333, 0.5, 0.3804], ["C", 0.5, 0.8333, 0.3804], ["C", 0.5, 0.3333, 0.3804], ["C", 0.6667, 0.6667, 0.3804], ["C", 0.8333, 0.0, 0.3804], ["C", 0.6667, 0.1667, 0.3804], ["C", 0.8333, 0.5, 0.3804], ["C", 0.0, 0.8333, 0.3804], ["C", 0.0, 0.3333, 0.3804], ["H", 0.1667, 0.6667, 0.356], ["H", 0.3333, 0.0, 0.356], ["H", 0.1667, 0.1667, 0.356], ["H", 0.3333, 0.5, 0.356], ["H", 0.5, 0.8333, 0.356], ["H", 0.5, 0.3333, 0.356], ["H", 0.6667, 0.6667, 0.356], ["H", 0.8333, 0.0, 0.356], ["H", 0.6667, 0.1667, 0.356], ["H", 0.8333, 0.5, 0.356], ["H", 0.0, 0.8333, 0.356], ["H", 0.0, 0.3333, 0.356], ["Si", 0.9963, 0.5003, 0.9996], ["Si", 0.1613, 0.8328, 0.001], ["Si", 0.9933, 0.0004, 0.9984], ["Si", 0.165, 0.3354, 0.9998], ["Si", 0.3268, 0.6615, 0.0004], ["Si", 0.3303, 0.1658, 0.9993], ["Si", 0.4984, 0.5012, 0.9992], ["Si", 0.6634, 0.8346, 0.001], ["Si", 0.4911, 0.9978, 1.0], ["Si", 0.6638, 0.3363, 0.9976], ["Si", 0.8306, 0.6669, 0.9997], ["Si", 0.8284, 0.1664, 0.9996], ["C", 0.1622, 0.666, 0.0148], ["C", 0.3288, 0.0003, 0.0151], ["C", 0.1629, 0.1654, 0.0131], ["C", 0.3323, 0.4989, 0.0153], ["C", 0.4959, 0.833, 0.0143], ["C", 0.4971, 0.333, 0.0137], ["C", 0.6648, 0.6683, 0.0143], ["C", 0.8292, 0.0005, 0.0147], ["C", 0.6611, 0.1672, 0.0129], ["C", 0.8294, 0.4998, 0.0141], ["C", 0.9951, 0.8344, 0.0142], ["C", 0.996, 0.333, 0.014], ["Si", 0.1657, 0.6662, 0.0573], ["Si", 0.3329, 0.0004, 0.0575], ["Si", 0.1661, 0.1667, 0.0566], ["Si", 0.333, 0.4993, 0.0574], ["Si", 0.4994, 0.8333, 0.0572], ["Si", 0.4997, 0.3332, 0.0567], ["Si", 0.6663, 0.6669, 0.0572], ["Si", 0.8328, 0.0001, 0.0573], ["Si", 0.6656, 0.1672, 0.0565], ["Si", 0.8324, 0.4997, 0.0569], ["Si", 0.9988, 0.8336, 0.057], ["Si", 0.9999, 0.3334, 0.0569], ["C", 0.1667, 0.5, 0.0716], ["C", 0.3333, 0.8333, 0.0716], ["C", 0.1667, 1.0, 0.0716], ["C", 0.3333, 0.3333, 0.0716], ["C", 0.5, 0.6667, 0.0716], ["C", 0.5, 0.1667, 0.0716], ["C", 0.6667, 0.5, 0.0716], ["C", 0.8333, 0.8333, 0.0716], ["C", 0.6667, 1.0, 0.0716], ["C", 0.8333, 0.3333, 0.0716], ["C", 0.0, 0.6667, 0.0716], ["C", 0.0, 0.1667, 0.0716], ["Si", 0.1667, 0.5, 0.1147], ["Si", 0.3333, 0.8333, 0.1147], ["Si", 0.1667, 1.0, 0.1147], ["Si", 0.3333, 0.3333, 0.1147], ["Si", 0.5, 0.6667, 0.1147], ["Si", 0.5, 0.1667, 0.1147], ["Si", 0.6667, 0.5, 0.1147], ["Si", 0.8333, 0.8333, 0.1147], ["Si", 0.6667, 1.0, 0.1147], ["Si", 0.8333, 0.3333, 0.1147], ["Si", 0.0, 0.6667, 0.1147], ["Si", 0.0, 0.1667, 0.1147], ["C", 0.1667, 0.6667, 0.1291], ["C", 0.3333, 0.0, 0.1291], ["C", 0.1667, 0.1667, 0.1291], ["C", 0.3333, 0.5, 0.1291], ["C", 0.5, 0.8333, 0.1291], ["C", 0.5, 0.3333, 0.1291], ["C", 0.6667, 0.6667, 0.1291], ["C", 0.8333, 0.0, 0.1291], ["C", 0.6667, 0.1667, 0.1291], ["C", 0.8333, 0.5, 0.1291], ["C", 0.0, 0.8333, 0.1291], ["C", 0.0, 0.3333, 0.1291], ["Si", 0.1667, 0.6667, 0.1721], ["Si", 0.3333, 0.0, 0.1721], ["Si", 0.1667, 0.1667, 0.1721], ["Si", 0.3333, 0.5, 0.1721], ["Si", 0.5, 0.8333, 0.1721], ["Si", 0.5, 0.3333, 0.1721], ["Si", 0.6667, 0.6667, 0.1721], ["Si", 0.8333, 0.0, 0.1721], ["Si", 0.6667, 0.1667, 0.1721], ["Si", 0.8333, 0.5, 0.1721], ["Si", 0.0, 0.8333, 0.1721], ["Si", 0.0, 0.3333, 0.1721], ["C", 1.0, 0.5, 0.1863], ["C", 0.1667, 0.8333, 0.1863], ["C", 0.0, 0.0, 0.1863], ["C", 0.1667, 0.3333, 0.1863], ["C", 0.3333, 0.6667, 0.1863], ["C", 0.3333, 0.1667, 0.1863], ["C", 0.5, 0.5, 0.1863], ["C", 0.6667, 0.8333, 0.1863], ["C", 0.5, 1.0, 0.1863], ["C", 0.6667, 0.3333, 0.1863], ["C", 0.8333, 0.6667, 0.1863], ["C", 0.8333, 0.1667, 0.1863], ["Si", 1.0, 0.5, 0.2294], ["Si", 0.1667, 0.8333, 0.2294], ["Si", 0.0, 0.0, 0.2294], ["Si", 0.1667, 0.3333, 0.2294], ["Si", 0.3333, 0.6667, 0.2294], ["Si", 0.3333, 0.1667, 0.2294], ["Si", 0.5, 0.5, 0.2294], ["Si", 0.6667, 0.8333, 0.2294], ["Si", 0.5, 1.0, 0.2294], ["Si", 0.6667, 0.3333, 0.2294], ["Si", 0.8333, 0.6667, 0.2294], ["Si", 0.8333, 0.1667, 0.2294], ["C", 0.1667, 0.6667, 0.2438], ["C", 0.3333, 0.0, 0.2438], ["C", 0.1667, 0.1667, 0.2438], ["C", 0.3333, 0.5, 0.2438], ["C", 0.5, 0.8333, 0.2438], ["C", 0.5, 0.3333, 0.2438], ["C", 0.6667, 0.6667, 0.2438], ["C", 0.8333, 0.0, 0.2438], ["C", 0.6667, 0.1667, 0.2438], ["C", 0.8333, 0.5, 0.2438], ["C", 0.0, 0.8333, 0.2438], ["C", 0.0, 0.3333, 0.2438], ["H", 0.1667, 0.6667, 0.2681], ["H", 0.3333, 0.0, 0.2681], ["H", 0.1667, 0.1667, 0.2681], ["H", 0.3333, 0.5, 0.2681], ["H", 0.5, 0.8333, 0.2681], ["H", 0.5, 0.3333, 0.2681], ["H", 0.6667, 0.6667, 0.2681], ["H", 0.8333, 0.0, 0.2681], ["H", 0.6667, 0.1667, 0.2681], ["H", 0.8333, 0.5, 0.2681], ["H", 0.0, 0.8333, 0.2681], ["H", 0.0, 0.3333, 0.2681], ["O", 0.3365, 0.1611, 0.9617], ["N", 0.5086, 0.4428, 0.7883], ["N", 0.9921, 0.9717, 0.836], ["Hf", 0.1859, 0.9988, 0.75], ["Hf", 0.9997, 0.1771, 0.7462], ["Hf", 0.4949, 0.1666, 0.691], ["O", 0.1698, 0.171, 0.7248], ["N", 0.8472, 0.6493, 0.7714], ["Hf", 0.4434, 0.1474, 0.869], ["Hf", 0.1554, 0.1679, 0.8196], ["Hf", 0.1806, 0.5225, 0.6908], ["O", 0.4468, 0.0118, 0.7886], ["N", 0.3191, 0.6465, 0.9625], ["O", 0.6039, 0.3006, 0.8421], ["O", 0.4956, 0.4885, 0.6623], ["N", 0.0158, 0.7005, 0.9052], ["O", 0.9764, 0.005, 0.9618], ["O", 0.3302, 0.666, 0.6623], ["O", 0.0477, 0.4944, 0.8438], ["Hf", 0.6647, 0.4573, 0.754], ["Hf", 0.5258, 0.8483, 0.8709], ["O", 0.8358, 0.8492, 0.9081], ["N", 0.009, 0.4918, 0.6642], ["Hf", 0.4839, 0.2418, 0.8009], ["Hf", 0.3217, 0.8386, 0.8154], ["Hf", 0.8481, 0.3356, 0.6898], ["O", 0.504, 0.0005, 0.6639], ["O", 0.663, 0.8384, 0.9622], ["O", 0.7697, 0.793, 0.8021], ["O", 0.823, 0.1577, 0.9628], ["N", 0.6819, 0.5151, 0.9091], ["Zn", 0.2345, 0.449, 0.9485], ["Hf", 0.542, 0.6683, 0.8078], ["Hf", 0.4614, 0.8113, 0.9378], ["Hf", 0.612, 0.0808, 0.7585], ["O", 0.0087, 0.015, 0.66], ["N", 0.8224, 0.4877, 0.7182], ["O", 0.7935, 0.0805, 0.7727], ["Hf", 0.6763, 0.5099, 0.687], ["O", 0.1789, 0.0161, 0.8959], ["Hf", 0.1601, 0.6676, 0.88], ["O", 0.1701, 0.4963, 0.8976], ["O", 0.446, 0.9743, 0.8518], ["O", 0.5318, 0.8952, 0.7285], ["O", 0.5857, 0.7193, 0.7609], ["O", 0.1406, 0.7909, 0.8419], ["N", 0.6052, 0.8747, 0.8277], ["Hf", 0.3238, 0.3332, 0.696], ["O", 0.2841, 0.1644, 0.7806], ["N", 0.5116, 0.3485, 0.7152], ["O", 0.5011, 0.6798, 0.907], ["Hf", 0.9989, 0.6324, 0.7427], ["N", 0.5338, 0.5845, 0.8503], ["N", 0.3345, 0.8318, 0.9059], ["N", 0.669, 0.3322, 0.6636], ["O", 0.4461, 0.3388, 0.8822], ["Zn", 0.2323, 0.8345, 0.6974], ["Zn", 0.3266, 0.3833, 0.7644], ["O", 0.2961, 0.3538, 0.9198], ["Hf", 0.8671, 0.5126, 0.9292], ["N", 0.2055, 0.6775, 0.7229], ["O", 0.8257, 0.6637, 0.9622], ["N", 0.3267, 0.4904, 0.7236], ["Zn", 0.1625, 0.1887, 0.8921], ["Hf", 0.2782, 0.9627, 0.9309], ["Hf", 0.4849, 0.3368, 0.9316], ["O", 0.9919, 0.9895, 0.7712], ["N", 0.6479, 0.2788, 0.7719], ["O", 0.6815, 0.8352, 0.6617], ["Hf", 0.655, 0.498, 0.8623], ["Hf", 0.1303, 0.4783, 0.8036], ["O", 0.0159, 0.5148, 0.7765], ["O", 0.344, 0.1789, 0.6632], ["O", 0.4653, 0.1432, 0.9139], ["O", 0.863, 0.1709, 0.8415], ["Hf", 0.9645, 0.784, 0.8109], ["N", 0.5112, 0.5063, 0.9607], ["N", 0.8165, 0.1531, 0.6644], ["O", 0.9852, 0.4976, 0.9629], ["O", 0.651, 0.9654, 0.9074], ["O", 0.4645, 0.9769, 0.9628], ["O", 0.3482, 0.0225, 0.7218], ["O", 0.3151, 0.1339, 0.8353], ["O", 0.7269, 0.6896, 0.7132], ["Hf", 0.9793, 0.8401, 0.8808], ["O", 0.6652, 0.1584, 0.7143], ["O", 0.1548, 0.844, 0.7839], ["N", 0.1839, 0.3139, 0.8534], ["O", 0.1447, 0.845, 0.6619], ["Hf", 0.9174, 0.8514, 0.688], ["O", 0.1587, 0.8428, 0.9645], ["Hf", 0.8017, 0.8056, 0.7532], ["Hf", 0.979, 0.3194, 0.8727], ["Hf", 0.6786, 0.9812, 0.6897], ["O", 0.1903, 0.3504, 0.6634], ["O", 0.844, 0.9757, 0.7171], ["Hf", 0.8115, 0.0017, 0.8159], ["O", 0.9807, 0.1738, 0.9039], ["O", 0.8362, 0.6739, 0.6595], ["O", 0.0014, 0.3285, 0.7185], ["O", 0.8606, 0.377, 0.8978], ["O", 0.665, 0.3494, 0.9601], ["O", 0.3345, 0.6856, 0.853], ["N", 0.0276, 0.8357, 0.7235], ["Hf", 0.8404, 0.0311, 0.9321], ["Hf", 0.6696, 0.6682, 0.9341], ["N", 0.3326, 0.662, 0.7912], ["Hf", 0.3478, 0.4811, 0.8785], ["Hf", 0.3912, 0.6911, 0.7441], ["N", 0.1195, 0.2948, 0.7844], ["O", 0.853, 0.669, 0.849]]}, "structure_after_r2scan": {"lattice_angstrom": [[9.228, 5.328, 0.0], [-9.228, 5.328, 0.0], [0.0, 0.0, 43.905]], "sites_fractional": [["Si", 0.0045, 0.4997, 0.6252], ["Si", 0.1626, 0.8341, 0.6252], ["Si", 0.0019, 0.0042, 0.6229], ["Si", 0.1706, 0.3355, 0.6248], ["Si", 0.335, 0.6684, 0.6243], ["Si", 0.3361, 0.1676, 0.6247], ["Si", 0.4996, 0.4983, 0.624], ["Si", 0.6698, 0.8327, 0.6233], ["Si", 0.5023, 0.9995, 0.6249], ["Si", 0.6698, 0.3323, 0.6242], ["Si", 0.8363, 0.6673, 0.621], ["Si", 0.8331, 0.1636, 0.6254], ["C", 0.1681, 0.6694, 0.6106], ["C", 0.3341, 0.9995, 0.6114], ["C", 0.1712, 0.1697, 0.6103], ["C", 0.3352, 0.5015, 0.61], ["C", 0.5022, 0.8339, 0.6104], ["C", 0.5017, 0.333, 0.61], ["C", 0.6663, 0.6647, 0.6095], ["C", 0.8342, 0.9999, 0.6092], ["C", 0.6672, 0.1654, 0.6099], ["C", 0.8367, 0.4995, 0.6098], ["C", 0.0008, 0.836, 0.6088], ["C", 0.0021, 0.3314, 0.6107], ["Si", 0.1666, 0.6672, 0.5674], ["Si", 0.3335, 0.9998, 0.5675], ["Si", 0.1677, 0.1676, 0.567], ["Si", 0.3334, 0.5001, 0.567], ["Si", 0.5003, 0.8337, 0.5671], ["Si", 0.5002, 0.333, 0.567], ["Si", 0.666, 0.6661, 0.5665], ["Si", 0.8333, 0.0002, 0.5667], ["Si", 0.6667, 0.1663, 0.5671], ["Si", 0.8341, 0.4993, 0.5668], ["Si", 0.0003, 0.8338, 0.5663], ["Si", 0.0003, 0.3326, 0.5675], ["C", 0.1667, 0.5, 0.5526], ["C", 0.3333, 0.8333, 0.5526], ["C", 0.1667, 1.0, 0.5526], ["C", 0.3333, 0.3333, 0.5526], ["C", 0.5, 0.6667, 0.5526], ["C", 0.5, 0.1667, 0.5526], ["C", 0.6667, 0.5, 0.5526], ["C", 0.8333, 0.8333, 0.5526], ["C", 0.6667, 1.0, 0.5526], ["C", 0.8333, 0.3333, 0.5526], ["C", 0.0, 0.6667, 0.5526], ["C", 0.0, 0.1667, 0.5526], ["Si", 0.1667, 0.5, 0.5095], ["Si", 0.3333, 0.8333, 0.5095], ["Si", 0.1667, 1.0, 0.5095], ["Si", 0.3333, 0.3333, 0.5095], ["Si", 0.5, 0.6667, 0.5095], ["Si", 0.5, 0.1667, 0.5095], ["Si", 0.6667, 0.5, 0.5095], ["Si", 0.8333, 0.8333, 0.5095], ["Si", 0.6667, 1.0, 0.5095], ["Si", 0.8333, 0.3333, 0.5095], ["Si", 0.0, 0.6667, 0.5095], ["Si", 0.0, 0.1667, 0.5095], ["C", 0.1667, 0.6667, 0.4951], ["C", 0.3333, 0.0, 0.4951], ["C", 0.1667, 0.1667, 0.4951], ["C", 0.3333, 0.5, 0.4951], ["C", 0.5, 0.8333, 0.4951], ["C", 0.5, 0.3333, 0.4951], ["C", 0.6667, 0.6667, 0.4951], ["C", 0.8333, 0.0, 0.4951], ["C", 0.6667, 0.1667, 0.4951], ["C", 0.8333, 0.5, 0.4951], ["C", 0.0, 0.8333, 0.4951], ["C", 0.0, 0.3333, 0.4951], ["Si", 0.1667, 0.6667, 0.4521], ["Si", 0.3333, 0.0, 0.4521], ["Si", 0.1667, 0.1667, 0.4521], ["Si", 0.3333, 0.5, 0.4521], ["Si", 0.5, 0.8333, 0.4521], ["Si", 0.5, 0.3333, 0.4521], ["Si", 0.6667, 0.6667, 0.4521], ["Si", 0.8333, 0.0, 0.4521], ["Si", 0.6667, 0.1667, 0.4521], ["Si", 0.8333, 0.5, 0.4521], ["Si", 0.0, 0.8333, 0.4521], ["Si", 0.0, 0.3333, 0.4521], ["C", 1.0, 0.5, 0.4379], ["C", 0.1667, 0.8333, 0.4379], ["C", 0.0, 0.0, 0.4379], ["C", 0.1667, 0.3333, 0.4379], ["C", 0.3333, 0.6667, 0.4379], ["C", 0.3333, 0.1667, 0.4379], ["C", 0.5, 0.5, 0.4379], ["C", 0.6667, 0.8333, 0.4379], ["C", 0.5, 1.0, 0.4379], ["C", 0.6667, 0.3333, 0.4379], ["C", 0.8333, 0.6667, 0.4379], ["C", 0.8333, 0.1667, 0.4379], ["Si", 1.0, 0.5, 0.3948], ["Si", 0.1667, 0.8333, 0.3948], ["Si", 0.0, 0.0, 0.3948], ["Si", 0.1667, 0.3333, 0.3948], ["Si", 0.3333, 0.6667, 0.3948], ["Si", 0.3333, 0.1667, 0.3948], ["Si", 0.5, 0.5, 0.3948], ["Si", 0.6667, 0.8333, 0.3948], ["Si", 0.5, 1.0, 0.3948], ["Si", 0.6667, 0.3333, 0.3948], ["Si", 0.8333, 0.6667, 0.3948], ["Si", 0.8333, 0.1667, 0.3948], ["C", 0.1667, 0.6667, 0.3804], ["C", 0.3333, 0.0, 0.3804], ["C", 0.1667, 0.1667, 0.3804], ["C", 0.3333, 0.5, 0.3804], ["C", 0.5, 0.8333, 0.3804], ["C", 0.5, 0.3333, 0.3804], ["C", 0.6667, 0.6667, 0.3804], ["C", 0.8333, 0.0, 0.3804], ["C", 0.6667, 0.1667, 0.3804], ["C", 0.8333, 0.5, 0.3804], ["C", 0.0, 0.8333, 0.3804], ["C", 0.0, 0.3333, 0.3804], ["H", 0.1667, 0.6667, 0.356], ["H", 0.3333, 0.0, 0.356], ["H", 0.1667, 0.1667, 0.356], ["H", 0.3333, 0.5, 0.356], ["H", 0.5, 0.8333, 0.356], ["H", 0.5, 0.3333, 0.356], ["H", 0.6667, 0.6667, 0.356], ["H", 0.8333, 0.0, 0.356], ["H", 0.6667, 0.1667, 0.356], ["H", 0.8333, 0.5, 0.356], ["H", 0.0, 0.8333, 0.356], ["H", 0.0, 0.3333, 0.356], ["Si", 0.9984, 0.5018, 0.9993], ["Si", 0.1631, 0.833, 0.0009], ["Si", 0.9938, 0.9982, 0.9984], ["Si", 0.1656, 0.3326, 0.0077], ["Si", 0.3272, 0.6622, 0.0001], ["Si", 0.3341, 0.1653, 0.9994], ["Si", 0.5024, 0.5002, 0.9985], ["Si", 0.6654, 0.8336, 0.0008], ["Si", 0.4928, 0.9973, 0.0001], ["Si", 0.666, 0.3353, 0.9975], ["Si", 0.833, 0.6665, 0.9995], ["Si", 0.8284, 0.1634, 0.9992], ["C", 0.1634, 0.6657, 0.0147], ["C", 0.3304, 0.9999, 0.015], ["C", 0.1648, 0.164, 0.0132], ["C", 0.3338, 0.4986, 0.0148], ["C", 0.4973, 0.8319, 0.0141], ["C", 0.4991, 0.3324, 0.0136], ["C", 0.6664, 0.6676, 0.0141], ["C", 0.8309, 0.9999, 0.0146], ["C", 0.6632, 0.1664, 0.0127], ["C", 0.8316, 0.4993, 0.0139], ["C", 0.9969, 0.8342, 0.0141], ["C", 0.9971, 0.3324, 0.0136], ["Si", 0.1658, 0.6668, 0.0572], ["Si", 0.3334, 0.0003, 0.0574], ["Si", 0.1665, 0.1655, 0.0577], ["Si", 0.3342, 0.5, 0.0581], ["Si", 0.4995, 0.8334, 0.0571], ["Si", 0.5005, 0.3331, 0.0566], ["Si", 0.667, 0.6667, 0.057], ["Si", 0.8324, 0.9992, 0.0572], ["Si", 0.6655, 0.1664, 0.0565], ["Si", 0.8328, 0.5002, 0.0568], ["Si", 0.9986, 0.8331, 0.057], ["Si", 0.999, 0.3333, 0.0578], ["C", 0.1667, 0.5, 0.0716], ["C", 0.3333, 0.8333, 0.0716], ["C", 0.1667, 1.0, 0.0716], ["C", 0.3333, 0.3333, 0.0716], ["C", 0.5, 0.6667, 0.0716], ["C", 0.5, 0.1667, 0.0716], ["C", 0.6667, 0.5, 0.0716], ["C", 0.8333, 0.8333, 0.0716], ["C", 0.6667, 1.0, 0.0716], ["C", 0.8333, 0.3333, 0.0716], ["C", 0.0, 0.6667, 0.0716], ["C", 0.0, 0.1667, 0.0716], ["Si", 0.1667, 0.5, 0.1147], ["Si", 0.3333, 0.8333, 0.1147], ["Si", 0.1667, 1.0, 0.1147], ["Si", 0.3333, 0.3333, 0.1147], ["Si", 0.5, 0.6667, 0.1147], ["Si", 0.5, 0.1667, 0.1147], ["Si", 0.6667, 0.5, 0.1147], ["Si", 0.8333, 0.8333, 0.1147], ["Si", 0.6667, 1.0, 0.1147], ["Si", 0.8333, 0.3333, 0.1147], ["Si", 0.0, 0.6667, 0.1147], ["Si", 0.0, 0.1667, 0.1147], ["C", 0.1667, 0.6667, 0.1291], ["C", 0.3333, 0.0, 0.1291], ["C", 0.1667, 0.1667, 0.1291], ["C", 0.3333, 0.5, 0.1291], ["C", 0.5, 0.8333, 0.1291], ["C", 0.5, 0.3333, 0.1291], ["C", 0.6667, 0.6667, 0.1291], ["C", 0.8333, 0.0, 0.1291], ["C", 0.6667, 0.1667, 0.1291], ["C", 0.8333, 0.5, 0.1291], ["C", 0.0, 0.8333, 0.1291], ["C", 0.0, 0.3333, 0.1291], ["Si", 0.1667, 0.6667, 0.1721], ["Si", 0.3333, 0.0, 0.1721], ["Si", 0.1667, 0.1667, 0.1721], ["Si", 0.3333, 0.5, 0.1721], ["Si", 0.5, 0.8333, 0.1721], ["Si", 0.5, 0.3333, 0.1721], ["Si", 0.6667, 0.6667, 0.1721], ["Si", 0.8333, 0.0, 0.1721], ["Si", 0.6667, 0.1667, 0.1721], ["Si", 0.8333, 0.5, 0.1721], ["Si", 0.0, 0.8333, 0.1721], ["Si", 0.0, 0.3333, 0.1721], ["C", 1.0, 0.5, 0.1863], ["C", 0.1667, 0.8333, 0.1863], ["C", 0.0, 0.0, 0.1863], ["C", 0.1667, 0.3333, 0.1863], ["C", 0.3333, 0.6667, 0.1863], ["C", 0.3333, 0.1667, 0.1863], ["C", 0.5, 0.5, 0.1863], ["C", 0.6667, 0.8333, 0.1863], ["C", 0.5, 1.0, 0.1863], ["C", 0.6667, 0.3333, 0.1863], ["C", 0.8333, 0.6667, 0.1863], ["C", 0.8333, 0.1667, 0.1863], ["Si", 1.0, 0.5, 0.2294], ["Si", 0.1667, 0.8333, 0.2294], ["Si", 0.0, 0.0, 0.2294], ["Si", 0.1667, 0.3333, 0.2294], ["Si", 0.3333, 0.6667, 0.2294], ["Si", 0.3333, 0.1667, 0.2294], ["Si", 0.5, 0.5, 0.2294], ["Si", 0.6667, 0.8333, 0.2294], ["Si", 0.5, 1.0, 0.2294], ["Si", 0.6667, 0.3333, 0.2294], ["Si", 0.8333, 0.6667, 0.2294], ["Si", 0.8333, 0.1667, 0.2294], ["C", 0.1667, 0.6667, 0.2438], ["C", 0.3333, 0.0, 0.2438], ["C", 0.1667, 0.1667, 0.2438], ["C", 0.3333, 0.5, 0.2438], ["C", 0.5, 0.8333, 0.2438], ["C", 0.5, 0.3333, 0.2438], ["C", 0.6667, 0.6667, 0.2438], ["C", 0.8333, 0.0, 0.2438], ["C", 0.6667, 0.1667, 0.2438], ["C", 0.8333, 0.5, 0.2438], ["C", 0.0, 0.8333, 0.2438], ["C", 0.0, 0.3333, 0.2438], ["H", 0.1667, 0.6667, 0.2681], ["H", 0.3333, 0.0, 0.2681], ["H", 0.1667, 0.1667, 0.2681], ["H", 0.3333, 0.5, 0.2681], ["H", 0.5, 0.8333, 0.2681], ["H", 0.5, 0.3333, 0.2681], ["H", 0.6667, 0.6667, 0.2681], ["H", 0.8333, 0.0, 0.2681], ["H", 0.6667, 0.1667, 0.2681], ["H", 0.8333, 0.5, 0.2681], ["H", 0.0, 0.8333, 0.2681], ["H", 0.0, 0.3333, 0.2681], ["O", 0.3368, 0.1597, 0.9619], ["N", 0.5163, 0.4401, 0.7882], ["N", 0.995, 0.9693, 0.8359], ["Hf", 0.1938, 0.9995, 0.7504], ["Hf", 0.0059, 0.1753, 0.7455], ["Hf", 0.4999, 0.1639, 0.6907], ["O", 0.1753, 0.1679, 0.7245], ["N", 0.853, 0.6507, 0.7708], ["Hf", 0.4403, 0.1401, 0.8695], ["Hf", 0.1602, 0.1658, 0.8194], ["Hf", 0.1865, 0.5234, 0.6901], ["O", 0.4509, 0.0095, 0.788], ["N", 0.3253, 0.6495, 0.9623], ["O", 0.6053, 0.2924, 0.8429], ["O", 0.4998, 0.4882, 0.662], ["N", 0.0197, 0.6986, 0.9049], ["O", 0.9837, 0.0068, 0.9618], ["O", 0.3317, 0.6652, 0.6615], ["O", 0.0537, 0.4942, 0.8447], ["Hf", 0.6689, 0.4549, 0.7541], ["Hf", 0.5297, 0.8494, 0.8708], ["O", 0.8421, 0.8492, 0.9079], ["N", 0.0124, 0.4894, 0.6639], ["Hf", 0.4905, 0.2401, 0.8014], ["Hf", 0.3237, 0.8385, 0.8142], ["Hf", 0.8529, 0.3346, 0.6897], ["O", 0.5052, 0.0, 0.6634], ["O", 0.6686, 0.8392, 0.9621], ["O", 0.7741, 0.7934, 0.8012], ["O", 0.8289, 0.1581, 0.9624], ["N", 0.683, 0.5119, 0.9094], ["Zn", 0.2413, 0.482, 0.9391], ["Hf", 0.55, 0.6658, 0.8077], ["Hf", 0.4716, 0.818, 0.9378], ["Hf", 0.6176, 0.0791, 0.7582], ["O", 0.0055, 0.0124, 0.6598], ["N", 0.8277, 0.4879, 0.7181], ["O", 0.797, 0.0742, 0.7722], ["Hf", 0.6789, 0.51, 0.687], ["O", 0.1877, 0.0172, 0.8949], ["Hf", 0.1646, 0.6685, 0.8796], ["O", 0.1705, 0.4936, 0.8981], ["O", 0.4467, 0.9698, 0.8511], ["O", 0.5389, 0.8915, 0.7286], ["O", 0.5883, 0.7083, 0.7601], ["O", 0.1461, 0.7881, 0.8423], ["N", 0.6114, 0.8719, 0.8281], ["Hf", 0.3266, 0.3311, 0.6957], ["O", 0.2916, 0.1653, 0.7807], ["N", 0.5161, 0.3487, 0.7148], ["O", 0.5056, 0.6795, 0.9071], ["Hf", 0.004, 0.6284, 0.7432], ["N", 0.5415, 0.5751, 0.8494], ["N", 0.3412, 0.8333, 0.9058], ["N", 0.6735, 0.3332, 0.6636], ["O", 0.4482, 0.3351, 0.8825], ["Zn", 0.2295, 0.8342, 0.6982], ["Zn", 0.334, 0.3822, 0.7641], ["O", 0.2967, 0.3546, 0.92], ["Hf", 0.87, 0.5114, 0.9293], ["N", 0.2116, 0.6757, 0.7226], ["O", 0.8308, 0.664, 0.962], ["N", 0.3308, 0.489, 0.723], ["Zn", 0.1704, 0.1918, 0.8916], ["Hf", 0.2817, 0.9621, 0.9311], ["Hf", 0.4851, 0.3345, 0.9318], ["O", 0.9991, 0.9875, 0.7706], ["N", 0.6525, 0.2761, 0.7717], ["O", 0.6754, 0.8332, 0.6608], ["Hf", 0.6624, 0.4911, 0.8625], ["Hf", 0.1371, 0.4742, 0.8046], ["O", 0.024, 0.5149, 0.7779], ["O", 0.3473, 0.1752, 0.6631], ["O", 0.4689, 0.1421, 0.9144], ["O", 0.8702, 0.1748, 0.8404], ["Hf", 0.9661, 0.7806, 0.8104], ["N", 0.5156, 0.5065, 0.9603], ["N", 0.817, 0.1518, 0.664], ["O", 0.9916, 0.4947, 0.9625], ["O", 0.6576, 0.9653, 0.9074], ["O", 0.4677, 0.9778, 0.9628], ["O", 0.3565, 0.0231, 0.7222], ["O", 0.3172, 0.1293, 0.835], ["O", 0.741, 0.6955, 0.7119], ["Hf", 0.9842, 0.8399, 0.8803], ["O", 0.6695, 0.1556, 0.714], ["O", 0.1608, 0.8428, 0.7844], ["N", 0.1897, 0.3158, 0.8525], ["O", 0.1373, 0.8413, 0.662], ["Hf", 0.9347, 0.8474, 0.6872], ["O", 0.1615, 0.8408, 0.9644], ["Hf", 0.8056, 0.8071, 0.7523], ["Hf", 0.9805, 0.3176, 0.8726], ["Hf", 0.6864, 0.9789, 0.6898], ["O", 0.1938, 0.3489, 0.663], ["O", 0.8538, 0.9764, 0.7166], ["Hf", 0.8163, 0.0009, 0.8159], ["O", 0.9861, 0.1727, 0.9035], ["O", 0.8361, 0.6709, 0.6588], ["O", 0.0054, 0.326, 0.7181], ["O", 0.8619, 0.3765, 0.8975], ["O", 0.6681, 0.348, 0.9601], ["O", 0.3437, 0.6746, 0.855], ["N", 0.0411, 0.8337, 0.7236], ["Hf", 0.8472, 0.0306, 0.9319], ["Hf", 0.6742, 0.6678, 0.9338], ["N", 0.3389, 0.6617, 0.7918], ["Hf", 0.3581, 0.4841, 0.8769], ["Hf", 0.3946, 0.6886, 0.7443], ["N", 0.1253, 0.2929, 0.7839], ["O", 0.8564, 0.6667, 0.8489]]}, "definitions": "The barrier for holes is the channel's valence edge less the insulator's, and that for electrons is the insulator's conduction edge less the channel's. By our own rule, the glass's valence edge passes over one filled level for every 20 anions, which in oxides usually puts it 0.2 to 0.7 eV under the highest, and with nitrogen can put it further. Its conduction edge passes over up to as many empty levels that are spread over fewer than ten atoms.", "run_times": ["r²SCAN and HSE06 on the channel's crystal (8 atoms): 8 s on 16 vCPUs (Intel Xeon).", "melt, quench and vibrations of the glass with PET-MAD, 6 runs (106 atoms): 1,632 to 2,166 s each on 4 vCPUs (AMD EPYC).", "r²SCAN relaxation of the glass in the DFT code, 6 runs (106 atoms): 338 to 755 s each on 16 vCPUs (Intel Xeon).", "levels of the glass in the DFT code, once with HSE06 and twice with dielectric-dependent PBE0, 6 runs (106 atoms): 759 to 1,312 s each on 16 vCPUs (Intel Xeon).", "melt and quench of the insulator on the channel with PET-MAD, 10 runs (279 atoms): 999 to 1,825 s each on 16 vCPUs (AMD EPYC).", "r²SCAN relaxation of the stack in the DFT code, 10 runs (375 atoms): 282 to 526 s each on 16 vCPUs (Intel Xeon)."]}